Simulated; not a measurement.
{"formula": "TlGa3Cl8", "space_group": "C2/m", "property": "relaxed structure and formation energy", "method": {"name": "r²SCAN+rVV10", "program": "our DFT code"}, "notes": ["The values with spin–orbit coupling rest on a further run, with no atom moved. All the others leave it out. In our tests on six compounds, our DFT code and VASP differed by 0.01 eV per atom on average in the coupling's effect on the formation energy.", "The hull is built from a list of measured and predicted phases of these elements, in the same method. Most of those were relaxed by a learned potential and then loosely by DFT, which in a few left the potential's cell as it was.", "Without spin–orbit coupling, which lowers free atoms of Tl, Pb, Bi and Po, the cohesive energy is too high.", "A label such as Ga1 counts that element's sites, in the structure's order.", "The formation energy is relative to hcp Tl, α-Ga and Cl₂ molecules.", "Our list of phases has no other structure of this formula, so none was compared.", "Without spin–orbit coupling, the gap in r²SCAN+rVV10 of a halide of Tl or Pb is typically about 10% too narrow.", "With spin–orbit coupling a gap in r²SCAN+rVV10 is usually too narrow, so it needn't be nearer the real one than the gap without."], "caution": "Some of these results are doubtful; see the notes after them.", "structure": {"cell": {"a": 9.829, "b": 7.1, "c": 10.033, "beta": 92.61}, "sites": [["Tl", "2a", 0, 0, 0], ["Ga", "2c", 0, 0, 0.5], ["Ga", "4i", 0.4312, 0, 0.7421], ["Cl", "4i", 0.3097, 0, 0.5554], ["Cl", "4i", 0.3251, 0, 0.9283], ["Cl", "8j", 0.0625, 0.2502, 0.7426]], "relaxed_in": "r²SCAN+rVV10", "before_relaxation": {"source": "a calculated one from the Alexandria database", "space_group": "C2/m", "cell": {"a": 10.912, "b": 7.498, "c": 10.152, "beta": 92.33}, "sites": [["Tl", "2a", 0, 0, 0], ["Ga", "2c", 0, 0, 0.5], ["Ga", "4i", 0.392, 0, 0.7403], ["Cl", "4i", 0.2756, 0, 0.5595], ["Cl", "4i", 0.2967, 0, 0.9264], ["Cl", "8j", 0.012, 0.2601, 0.738]]}}, "values": {"formation_energy_eV_per_atom": -1.288, "energy_above_hull_meV_per_atom": 44, "cohesive_energy_eV_per_atom": 3.12, "band_gap_eV": 4.07, "gap_is_direct": false, "least_direct_gap_eV": 4.11, "density_g_per_cm3": 3.31, "volume_Å3_per_atom": 29.14, "magnetic_order": "none", "formation_energy_with_spin_orbit_eV_per_atom": -1.271, "band_gap_with_spin_orbit_eV": 3.95, "least_direct_gap_with_spin_orbit_eV": 3.99, "dimensions_of_bonding": 3, "is_polar": false, "nearest_neighbours_Å": {"Ga–Cl": 2.17, "Tl–Cl": 3.22}, "neighbours": {"Tl": "6 Cl (4 at 3.22 and 2 at 3.31 Å)", "Ga1": "6 Cl (4 at 3.05 and 2 at 3.07 Å)", "Ga2": "4 Cl (1 at 2.17, 1 at 2.18 and 2 at 2.19 Å) [GaCl₄ tetrahedron, angles 108 to 118°]", "Cl1": "2 Ga at 2.17 and 3.07 Å (131° apart)", "Cl2": "1 Ga at 2.18 Å and 1 Tl at 3.31 Å (Ga–Cl–Tl 134°)", "Cl3": "2 Ga at 2.19 and 3.05 Å and 1 Tl at 3.22 Å"}, "lowest_mixture_of_other_formulas": [{"formula": "GaCl2", "space_group": "C2/m", "share_of_atoms": 0.5, "formation_energy_eV_per_atom": -1.258, "structure_is_by_analogy": true}, {"formula": "TlGaCl4", "space_group": "Pnma", "share_of_atoms": 0.5, "formation_energy_eV_per_atom": -1.405, "structure_is_from": "the Materials Project"}], "energy_above_that_mixture_meV_per_atom": 44}, "notes_on_the_results": {"notes": ["DFT reaches this structure both by itself and after a learned potential has taken the relaxation's first steps. No distortion of lower symmetry was looked for, except any that an order of spins or orbitals brings, so the crystal may be unstable against one.", "The crystal's relaxation moved far from the starting structure.", "Through its 6 Cl, Tl shares edges with 2 Ga, and corners with 6 Ga. Through its 6 Cl, Ga1 shares edges with 2 Tl, and corners with 6 Ga (Ga–Cl–Ga 112 to 131°). Through its 4 Cl, Ga2 shares corners with 3 Tl and 3 Ga (Ga–Cl–Ga 112 to 131°).", "The GaCl₂ in the mixture lies 30 meV per atom below a measured form, which is in space group Pnna (COD 2107309).", "No moments survive from a start with parallel spins.", "The band gap is indirect, from a point near k = (0, 0.26, 0) to a point near k = (0.27, 0, −0.01). At their nearest, the two edges' k-points lie 0.29 Å⁻¹ apart. The least direct gap lies at a point near k = (0.23, 0, 0.02). Here k is in the reciprocal axes of the conventional cell."], "on_the_method": {"known_error": "On compounds with a large volume per atom in our tests, it missed measured formation enthalpies by 0.06 eV per atom and volumes by 1.7% on average. Its competing phases and elements may have used any of our builds. Put on one zero, their energies agreed within 0.13 meV per atom in nine of ten, but about one magnetic run in fifty ended in another state."}}, "run_times": {"relaxation_and_ground_state": ["The learned potential PET-MAD, first guess at the structure, which DFT may not use (12 atoms): 13 s on 4 vCPUs (AMD EPYC).", "Our DFT code, r²SCAN+rVV10 single point, 3 runs (12 atoms): from 7 s (18 k-points) to 18 s (30 k-points, spin-polarised) on 4 vCPUs (Intel Xeon), summing to 40 s.", "Our DFT code, r²SCAN+rVV10 relaxation, 3 runs (12 atoms): from 8 s (30 k-points, 7 steps) to 11 s (108 k-points, 2 steps) on 16 vCPUs (Intel Xeon), summing to 27 s.", "Our DFT code, r²SCAN+rVV10 relaxation (12 atoms, 18 k-points, 4 steps): 12 s on 4 vCPUs (Intel Xeon).", "Our DFT code, r²SCAN+rVV10 single point with band energies (12 atoms, 30 k-points, bands at 73 k-points): 6 s on 16 vCPUs (AMD EPYC).", "Our DFT code, r²SCAN+rVV10 single point with band energies, 3 runs (12 atoms, 30 k-points): from 8 s (bands at 10 k-points) to 24 s (bands at 25 k-points) on 4 vCPUs (Intel Xeon), summing to 43 s.", "Our DFT code, r²SCAN+rVV10+SOC single point with band energies, 2 runs (12 atoms, 18 k-points): 7 s (bands at 14 k-points) and 7 s (with a search for the band edges over many further k-points) on 16 vCPUs.", "Together these used 20 vCPU-minutes."]}}